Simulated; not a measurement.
{"formula": "Rb3AuPo", "space_group": "P6_3/m", "property": "electric field gradients and quadrupole couplings", "method": {"name": "r²SCAN+rVV10", "program": "dft", "known_error": "These runs use's own PAW data, which differ from the ground state's."}, "notes": ["The gradients are for atoms at rest. Vzz is the tensor's principal value of largest size. A coupling is the size of eQVzz/h, for the isotope's tabulated quadrupole moment Q (Stone, IAEA, INDC(NDS)-0833, 2021).", "Spin–orbit coupling is left out, which can move the gradients at and beside Au and Po. In our tests it moved some heavy elements' by next to nothing, and Bi's in Bi₂Se₃ by over half.", "We haven't compared a gradient at Po with measurement, so the known error doesn't cover it.", "The remaining notes are on the crystal's structure and ground state.", "Nearly all the compounds of Po from which the hull is built are copies of like elements' compounds, so a missing competing phase is likelier than usual."], "caution": "Some of these results are doubtful; see the notes after them.", "values": {"sites": {"Rb": {"Vzz_1e21_V_per_m2": -2.7, "asymmetry": 0.38, "isotope": "87Rb", "quadrupole_coupling_size_MHz": 8.72, "highest_NQR_line_MHz": 4.46}, "Au": {"Vzz_1e21_V_per_m2": -47.2, "asymmetry": 0.0, "Vzz_axis": "along c (towards a neighbouring Au)", "isotope": "197Au", "quadrupole_coupling_size_MHz": 624, "highest_NQR_line_MHz": 312}, "Po": {"Vzz_1e21_V_per_m2": -11.1, "asymmetry": 0.0}}}, "structure": {"cell": {"a": 9.648, "c": 5.344}, "sites": [["Rb", "6h", 0.3764, 0.0814, 0.25], ["Au", "2a", 0, 0, 0.25], ["Po", "2c", "1/3", "2/3", 0.25]], "relaxed_in": "r²SCAN+rVV10", "starting_structure": "a guess, made by putting other elements into another crystal's structure, with its cell estimated from like compounds, by learned potentials and a fit to DFT's volumes"}, "ground_state": {"method": "r²SCAN+rVV10", "program": "dft", "energy_above_hull_meV_per_atom": 16, "magnetic_order": "none"}, "notes_on_the_results": {"notes": ["At Au, a coarser mesh of k-points changes the gradient by 12%.", "By Löwdin's projections in the DFT code, Au's d orbitals hold 9.86 electrons, and dxy + dx²−y² − (dxz + dyz)/2 − dz² is +0.09, with z along the axis of Vzz. These counts move charge from anions to cations, so they compare only between sites with like neighbours, and to about 0.03 electron. A positive imbalance makes Vzz more positive, but uneven p orbitals, which aren't counted, often outweigh it.", "The gradient at Au is less sure than the known error says. Those of linear gold(I) were 11 to 38% too small, and those of square-planar gold(III) up to 1.9 mm/s off, most of all where the measured one is near zero.", "At Rb and Po, a coarser mesh of k-points may change the gradient by up to a quarter, or by 0.04 × 10²¹ V/m² where it is small.", "The remaining notes are on the crystal's structure and ground state.", "The crystal's relaxation began in space group P2_1/m with 10 atoms in the primitive cell, and ended within 0.03 Å of the higher symmetry of space group P6_3/m."]}, "run_times": {"this_property": ["r²SCAN+rVV10 single point with electric field gradients (10 atoms, 960 k-points): 88 s on 16 vCPUs (Intel Xeon).", "r²SCAN+rVV10 single point with electric field gradients on a coarser k-mesh as a check (10 atoms, 448 k-points): 91 s on 4 vCPUs (Intel Xeon).", "r²SCAN+rVV10 single point (10 atoms, 210 k-points): 44 s on 16 vCPUs (Intel Xeon).", "Together these used 41 vCPU-minutes."]}}